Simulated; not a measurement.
{"formula": "BaCa3Au4", "space_group": "P4/mmm", "property": "plasma frequency and Fermi velocity", "method": {"name": "r²SCAN", "program": "The DFT code and BoltzTraP2 26.3.1", "known_error": "In our tests on 28 metals, its plasma frequencies missed the measured ones by 13% in the median and were mostly too high, most of all in the magnets Fe and FeSn, at 1.7 and 2.6 times the measured."}, "notes": ["BoltzTraP2 interpolated the bands from 655 irreducible k-points. The sums over the Fermi surface are at 300 K, without spin–orbit coupling. The plasma frequency is Drude's, unscreened. All electrons are taken to have one mean free path λ, which isn't calculated. Correlations that make electrons heavier are left out."], "values": {"plasma_frequency_eV": 4.97, "rms_fermi_velocity_1e5_m_per_s": 6.19, "resistivity_times_mean_free_path_1e-16_ohm_m2": 13.0, "lowest_plasma_frequency_eV": 4.88, "highest_plasma_frequency_eV": 5.02, "resistivity_times_mean_free_path_along_best_axis_1e-16_ohm_m2": 12.8, "resistivity_times_mean_free_path_along_worst_axis_1e-16_ohm_m2": 13.4}, "structure": {"cell": {"a": 5.291, "c": 7.336}, "sites": [["Ba", "1a", 0, 0, 0], ["Ca", "1b", 0, 0, 0.5], ["Ca", "1c", 0.5, 0.5, 0], ["Ca", "1d", 0.5, 0.5, 0.5], ["Au", "4i", 0, 0.5, 0.2778]], "relaxed_in": "r²SCAN", "starting_structure": "a calculated one from the Alexandria database"}, "ground_state": {"method": "r²SCAN", "program": "dft", "energy_above_hull_meV_per_atom": 72, "magnetic_order": "none"}, "notes_on_the_results": {"notes": ["The plasma frequency is 5.02 eV in the ab plane and 4.88 along c, with a root mean square of 4.97. On their own k-mesh, these sums have 0.63 states per eV and atom at the Fermi level.", "The resistivity times λ is 12.8 × 10⁻¹⁶ Ω m² in the ab plane and 13.4 along c, with a harmonic mean of 13.0."]}, "run_times": {"this_property": ["r²SCAN single point with band energies, 2 runs (8 atoms, 216 k-points): 19 s (bands at 50 k-points) and 42 s (bands at 105 k-points) on 4 vCPUs (Intel Xeon).", "r²SCAN single point with band energies, 5 runs (8 atoms, 216 k-points): from 27 s (bands at 655 k-points) to 32 s (bands at 320 k-points) on 16 vCPUs (Intel Xeon), summing to 2.5 min.", "BoltzTraP2, band interpolation and Boltzmann transport, 4 runs (8 atoms, 6 bands): from 4 s (50 irreducible k-points) to 9 s (655 irreducible k-points) on 4 vCPUs (AMD EPYC), summing to 24 s.", "Together these used 46 vCPU-minutes."]}}